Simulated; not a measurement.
{"formula": "TaCo2", "space_group": "Fd-3m", "property": "relaxed structure and ground state", "method": {"name": "r²SCAN", "program": "dft", "spin_orbit_shift_from": {"band gap": "r²SCAN+SOC", "formation energy": "r²SCAN+SOC"}, "in_general": "The crystal is relaxed with density functional theory in a plane-wave PAW code, using r²SCAN, a meta-GGA functional, with spin. DFT starts from a learned potential's guess (PET-MAD or PET-OMat) where that lies near the starting structure, and from the starting structure too where the guess goes far. A few collinear magnetic orders are tried wherever a moment survives, and the relaxation keeps the starting symmetry unless such an order lowers it. All this is at 0 K, for perfectly ordered crystals, without zero-point energy, spin–orbit coupling, a Hubbard U or long-range dispersion forces.", "caveats": ["In our tests r²SCAN made most magnetic metals' net moments too large, a few by over half. A weak moment can be several times too large, and even a large one may not be real.", "r²SCAN puts the magnetic metals Cr, Fe and Co too low in energy beside many of their compounds, so one that has been made can seem unstable, most of all where that element is among its competing phases. In our tests, the formation energies of CoSb, Co₂P, Zr₂Co, HfCo₂, FeGe, FeSi and Cr₃Si lay about 0.1 to 0.2 eV per atom above measured ones, but those of Pt's alloys with Cr or Fe (CrPt₃, FePt, FePt₃ and Fe₃Pt) lay about as far below."]}, "notes": ["r²SCAN puts the magnetic metals Cr, Fe and Co too low in energy beside many of their compounds, so one that has been made can seem unstable, most of all where that element is among its competing phases. In our tests, the formation energies of CoSb, Co₂P, Zr₂Co, HfCo₂, FeGe, FeSi and Cr₃Si lay about 0.1 to 0.2 eV per atom above measured ones, but those of Pt's alloys with Cr or Fe (CrPt₃, FePt, FePt₃ and Fe₃Pt) lay about as far below.", "In our tests r²SCAN made most magnetic metals' net moments too large, a few by over half. A weak moment can be several times too large, and even a large one may not be real."], "structure": {"origin_choice": 2, "cell": {"a": 6.754}, "sites": [["Ta", "8a", 0.125, 0.125, 0.125], ["Co", "16d", 0.5, 0.5, 0.5]], "relaxed_in": "r²SCAN", "starting_structure": "a measured one from the Crystallography Open Database", "before_relaxation": {"space_group": "Fd-3m", "origin_choice": 2, "cell": {"a": 6.71}, "sites": [["Ta", "8a", 0.125, 0.125, 0.125], ["Co", "16d", 0.5, 0.5, 0.5]]}}, "values": {"volume_Å3_per_atom": 12.84, "density_g_per_cm3": 12.89, "formation_energy_eV_per_atom": -0.104, "cohesive_energy_eV_per_atom": 5.91, "band_gap_eV": 0.0, "formation_energy_with_spin_orbit_eV_per_atom": -0.107, "band_gap_with_spin_orbit_eV": 0.0, "magnetic_order": "ferromagnetic", "net_spin_moment_μB_per_formula_unit": 3.13, "largest_atomic_spin_moment_μB": 1.52}, "measured": ["Measured at an unlisted temperature: a = 6.710 Å (Dopovidi Akademii Nauk Ukrains'koi RSR, Seriya A: Fiziko-Tekhnichni ta Matematichni Nauki, page 852, 1971; COD 1525074). The relaxed volume is 2.0% larger."], "notes_on_the_results": {"notes": ["Relaxed TaCo₂: space group Fd-3m, 6 atoms in the primitive cell, 12.84 Å³ per atom, 12.89 g/cm³", "Neighbours: Ta has 12 Co at 2.80 Å and 4 Ta at 2.92 Å. Co has 6 Co at 2.39 Å and 6 Ta at 2.80 Å [icosahedron].", "Formation energy: −0.104 eV per atom, from bcc Ta (space group Im-3m) and ferromagnetic fcc Co (space group Fm-3m, lower in r²SCAN than its usual form).", "Cohesive energy: 5.91 eV per atom, from free atoms. The elements' own are Ta 7.96, Co 4.73. The calculated values leave out spin–orbit coupling.", "Magnetism: ferromagnetic, with a net moment of 3.13 μB per formula unit (μ₀M = 0.947 T). The moments within atomic spheres, whose radii are about 0.4 of each atom's shortest bond and so grow with it, are Ta 0.23, Co 1.52 μB.", "This is the lowest state found from six collinear starts. On the structure relaxed from parallel spins, rougher runs with fewer k-points give the states these energies in meV per Co, by the share of Co–Co pairs that are opposed: parallel, 0; 1/4 at 2.39 Å and half at 4.14 Å, +62; 2/3 at 2.39 Å and 2/3 at 4.14 Å (1.2 μB on Co), +70; 2/3 at 2.39 Å and 1/3 at 4.14 Å, +73. With each relaxed and with the full k-points, the best other state lies 35 meV per Co higher. The list leaves out further states, from +92 up.", "Band gap (r²SCAN): none, so it is a metal. The density of states at the Fermi level, averaged over about 0.1 eV, is 0.68 per eV per atom. Its spin polarisation is 28%, in favour of the majority spin.", "In r²SCAN it is a metal with spin–orbit coupling and without it. The coupling raises the density of states at the Fermi level by 0.07 per eV per atom, to 0.75.", "Spin moments in μB with the coupling (and without it, on the same k-mesh), started from the ground state's own along c: Ta 0.21 (0.22), Co 1.51 (1.51), net 3.09 (3.11) per formula unit. Orbital moments aren't counted.", "In r²SCAN the coupling lowers the formation energy by 0.003 eV per atom, to −0.107."]}, "run_times": {"this_calculation": ["r²SCAN single point, 10 runs: from 7 s (6 atoms, 432 k-points, light settings) to 59 s (12 atoms, 216 k-points, spin-polarised, light settings) on 4 vCPUs, summing to 5.0 min.", "r²SCAN single point (12 atoms, 784 k-points, spin-polarised): 15 s on 16 vCPUs (AMD EPYC).", "r²SCAN relaxation (6 atoms, 8×8×8 k-mesh, spin-polarised, 6 steps): 23 s on 4 vCPUs (Intel Xeon).", "r²SCAN relaxation, 2 runs (spin-polarised, 7 steps): 13 s (6 atoms, 8×8×8 k-mesh) and 13 s (12 atoms, 256 k-points) on 16 vCPUs (AMD EPYC).", "r²SCAN single point with band energies (6 atoms, 11×11×11 k-mesh, bands at 108 k-points, spin-polarised): 27 s on 4 vCPUs (Intel Xeon).", "r²SCAN single point with density of states (6 atoms, 6×6×6 k-mesh, 12×12×12 k-mesh for the density of states, spin-polarised): 15 s on 4 vCPUs (Intel Xeon).", "r²SCAN+SOC single point with density of states (6 atoms, 6×6×6 k-mesh, 12×12×12 k-mesh for the density of states): 80 s on 16 vCPUs (AMD EPYC).", "Together these used 57 vCPU-minutes."]}}